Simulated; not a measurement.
{"formula": "Ca6N3ICl2", "space_group": "P-3m1", "property": "refractive index and optical absorption", "method": {"name": "r²SCAN by independent particles, moved to HSE06's gap, without excitons, local fields, phonons or spin–orbit coupling", "program": "dft", "known_error": "In our tests on 54 crystals with direct gaps over 1.2 eV, it missed the refractive index measured below the gap by 3% on average, while Abbe numbers were about a quarter too high, and absorption near the edge was often only half the measured."}, "notes": ["If p, d or f levels of I form a band edge, spin–orbit coupling mixes them, which can brighten a weak or forbidden transition, though not one that parity forbids.", "The onsets share the error of HSE06's gap. In our tests on 150 semiconductors to which it gave 1 to 4 eV, HSE06 missed the measured gap by 0.3 eV on average, and was up to about 1 eV too narrow in ionic ones.", "The remaining notes are on the crystal's structure and ground state.", "The gap in r²SCAN is typically 20 to 30% too narrow, by our tests.", "With spin–orbit coupling a gap in r²SCAN is usually too narrow, so it needn't be nearer the real one than the gap without."], "caution": "Some of these results are doubtful; see the notes after them.", "values": {"refractive_index_at_long_wavelengths": 2.11, "electronic_permittivity": 4.44, "refractive_index_at_589_nm": 2.19, "refractive_index_at_589_nm_by_polarisation": {"across c": 2.19, "along c": 2.21}, "birefringence_at_long_wavelengths": 0.024, "birefringence_at_589_nm": 0.025, "abbe_number": 16, "onset_of_direct_absorption_at_1_per_μm_eV": 3.54, "onset_above_band_gap_eV": 0.22, "onset_of_direct_absorption_at_10_per_μm_eV": 3.97, "direct_absorption_at_589_nm_per_μm": 0, "efficiency_of_an_ideal_solar_cell_0.5_μm_thick_by_direct_absorption_percent": 1.0}, "structure": {"cell": {"a": 3.705, "c": 20.395}, "sites": [["Ca", "2c", 0, 0, 0.2603], ["Ca", "2d", "1/3", "2/3", 0.0594], ["Ca", "2d", "1/3", "2/3", 0.6209], ["N", "1a", 0, 0, 0], ["N", "2d", "1/3", "2/3", 0.3197], ["I", "1b", 0, 0, 0.5], ["Cl", "2d", "1/3", "2/3", 0.8401]], "relaxed_in": "r²SCAN", "starting_structure": "a calculated one, made by putting other elements into a structure from the Materials Project or the Crystallography Open Database and relaxing it with the learned potential PET-OMat"}, "ground_state": {"method": "r²SCAN", "program": "dft", "energy_above_hull_meV_per_atom": 9, "magnetic_order": "none"}, "notes_on_the_results": {"notes": ["Every transition is moved up by 0.77 eV, which makes the least direct gap 3.52 eV, as in HSE06. The band gap in HSE06 is 3.32 eV, and without phonons nothing is absorbed between the two.", "The transition across r²SCAN's least direct gap, at M, is weak: its Kane energy 2|p|²/m is 0.47 eV, as a mean over polarisations (0.71 across c and 0.00 along c). That is summed over the 3 transitions within about 0.03 eV of the lowest. No transition at that point up to 3.0 eV higher has a mean Kane energy of 1 eV.", "The polarisations' onsets lie close together: their spread, from where one reaches 1 per μm to where all do, is 0.07 eV.", "Up to 11 eV, the mean ε₂, smoothed by 0.1 eV, has peaks of 5.2 at 4.9 eV, 5.4 at 7.8 eV, 5.6 at 8.7 eV and 3.4 at 10.3 eV.", "Spin–orbit coupling, which is left out, narrows the least direct gap by 0.23 eV, and may move the onsets by as much."]}, "run_times": {"this_property": ["HSE06 single point with band energies (12 atoms, 36 k-points, bands at 5 k-points): 24 s on 16 vCPUs (Intel Xeon).", "r²SCAN single point with independent-particle optics (12 atoms, 144 k-points, 130 bands, k·p interpolation between the k-points): 69 s on 4 vCPUs (Intel Xeon).", "r²SCAN single point with independent-particle optics (12 atoms, 144 k-points, 1 k-point for the optics, 53 empty bands): 29 s on 4 vCPUs (Intel Xeon).", "Together these used 13 vCPU-minutes."]}}